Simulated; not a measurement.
{"formula": "CuNi2(PO4)2", "space_group": "P-1", "property": "refractive index and optical absorption", "method": {"name": "r²SCAN+U by independent particles, moved to HSE06's gap, without excitons, local fields, phonons or spin–orbit coupling", "program": "dft", "known_error": "We have no test on magnets, and in our tests on 54 other crystals with direct gaps over 1.2 eV, it missed the refractive index measured below the gap by 3% on average."}, "notes": ["The onsets share the error of HSE06's gap. In our tests on 44 magnetic insulators of 3d metals, HSE06 missed the measured gap, mostly an edge of absorption, by 0.7 eV on average, and was usually too wide.", "The remaining notes are on the crystal's structure and ground state.", "r²SCAN binds monovalent Cu in oxides too weakly against divalent Cu and the metal, by about 0.1 eV for each Cu atom in our test against measurement. So it makes Cu₂O unstable against CuO and Cu, though the real one is stable.", "r²SCAN+U can choose the wrong magnetic order, or give one to a crystal that really has none."], "caution": "Some of these results are doubtful; see the notes after them.", "structure": {"cell": {"a": 4.76, "b": 5.305, "c": 6.377, "alpha": 72.22, "beta": 86.86, "gamma": 68.28}, "sites": [["Cu", "1a", 0, 0, 0], ["Ni", "2i", 0.2996, 0.2464, 0.3017], ["P", "2i", 0.3586, 0.3577, 0.7738], ["O", "2i", 0.1446, 0.6621, 0.6686], ["O", "2i", 0.2411, 0.2211, -0.0044], ["O", "2i", 0.3247, 0.6424, 0.1737], ["O", "2i", 0.3956, 0.1668, 0.6256]], "relaxed_in": "r²SCAN+U (U = 2.4 eV on Ni)", "starting_structure": "a calculated one from the Open Quantum Materials Database"}, "values": {"refractive_index_at_long_wavelengths": 1.77, "electronic_permittivity": 3.12, "refractive_index_at_589_nm": 1.8, "refractive_index_at_589_nm_by_polarisation": {"at 19° from c": 1.72, "at 24° from b": 1.81, "at 47° from a": 1.86}, "birefringence_at_long_wavelengths": 0.119, "birefringence_at_589_nm": 0.142, "abbe_number": 35, "onset_of_direct_absorption_at_1_per_μm_eV": 4.03, "onset_above_band_gap_eV": 0.13, "onset_of_direct_absorption_at_10_per_μm_eV": 4.3, "direct_absorption_at_589_nm_per_μm": 0, "efficiency_of_an_ideal_solar_cell_0.5_μm_thick_by_direct_absorption_percent": 0.0}, "ground_state": {"method": "r²SCAN+U", "program": "dft", "energy_above_hull_meV_per_atom": 13, "magnetic_order": "antiferromagnetic"}, "notes_on_the_results": {"notes": ["Every transition is moved up by 2.02 eV, which makes the least direct gap 4.02 eV, as in HSE06. The band gap in HSE06 is 3.90 eV, and without phonons nothing is absorbed between the two.", "The transition across r²SCAN+U's least direct gap is forbidden or nearly so: its Kane energy 2|p|²/m is under 0.01 eV. No transition at that point up to 3.0 eV higher has a mean Kane energy of 1 eV.", "Some polarisation reaches 1 per μm at 4.02 eV, and at 4.34 eV all of them do, a spread of 0.32 eV. The first polarisation lies at 55° from a and the last at 16° from c, 82° apart.", "Up to 11 eV, the mean ε₂, smoothed, has peaks of 1.2 at 4.5 eV and 1.1 at 6.3 eV.", "The shift exceeds the gap that it corrects, so the strength of the absorption near the edge is uncertain. Where that absorption is strong, the index is uncertain too, even at long wavelengths. In a magnet one shift for all transitions is crude, and those within an ion's own shell, which colour many such crystals, are missing.", "The remaining notes are on the crystal's structure and ground state.", "The crystal lies 13 meV per atom above another structure of this formula, one from the Materials Project in space group P2_1/c.", "The crystal has moments on Cu, which has no U, and in our tests on such compounds the gap in r²SCAN+U was typically a third of HSE06's."]}, "run_times": {"this_property": ["HSE06 single point with band energies (26 atoms, 30 k-points, bands at 8 k-points, spin-polarised): 84 s on 16 vCPUs (AMD EPYC).", "r²SCAN+U single point with independent-particle optics, 2 runs (26 atoms, 168 k-points, spin-polarised): 96 s (1 k-point for the optics, 55 empty bands) and 22 min (87 empty bands) on 16 vCPUs (AMD EPYC).", "Together these used 6.6 vCPU-hours."]}}